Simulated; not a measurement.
{"formula": "C20H20F6O4PS12", "space_group": "P-1", "property": "vacancy", "of": {"defect": "C vacancy", "charge": 0}, "method": {"name": "r²SCAN+rVV10 supercell, relaxed in a fixed cell", "program": "dft", "known_error": "In 25 pure metals the vacancy's energy was 0.3 eV from the measured one on average and up to 1.1 eV off; no alloy or metallic compound was checked, and of magnetic compounds only two oxides, whose O vacancies were 0.3 and 0.9 eV too high."}, "notes": ["An element's sites are numbered in the order in which the structure lists them."], "caution": "The crystal's structure or ground state is in some doubt; see the notes after the results.", "values": {"formation_energy_with_its_atom_put_in_its_element_eV": null, "element_as": null, "change_of_net_moment_muB": null}, "structure": {"cell": {"a": 5.662, "b": 8.867, "c": 15.851, "alpha": 101.98, "beta": 97.56, "gamma": 106.81}, "sites": [["C", "2i", 0.2915, 0.6058, 0.093], ["C", "2i", 0.3202, 0.4289, 0.1796], ["C", "2i", 0.3444, 0.9613, 0.2574], ["C", "2i", 0.3751, 0.369, 0.6416], ["C", "2i", 0.3702, 0.9733, 0.7257], ["C", "2i", 0.3938, 0.527, 0.3569], ["C", "2i", 0.3991, 0.5342, 0.8206], ["C", "2i", 0.4292, 0.3431, 0.903], ["C", "2i", 0.496, 0.162, 0.4158], ["C", "2i", 0.4956, 0.2539, 0.4964], ["H", "2i", 0.1919, 0.5007, 0.0369], ["H", "2i", 0.2209, 0.3244, 0.1229], ["H", "2i", 0.2174, 0.7045, 0.0877], ["H", "2i", 0.2568, 1.0273, 0.2194], ["H", "2i", 0.2852, 0.0572, 0.7028], ["H", "2i", 0.274, 0.8313, 0.225], ["H", "2i", 0.3289, 0.2356, 0.8483], ["H", "2i", 0.3489, 0.6452, 0.8261], ["H", "2i", 0.3037, 0.9475, 0.7845], ["H", "2i", 0.384, 0.3167, 0.964], ["P", "1a", 0, 0, 0], ["O", "2i", 0.2405, 0.5629, 0.1732], ["O", "2i", 0.3359, 0.4743, 0.892], ["S", "2i", 0.1854, 0.3856, 0.718], ["S", "2i", 0.2249, 0.3553, 0.2714], ["S", "2i", 0.2527, 0.9811, 0.3636], ["S", "2i", 0.246, 0.2016, 0.5499], ["S", "2i", 0.2521, 0.5748, 0.4453], ["S", "2i", 0.2632, 0.7819, 0.6405], ["F", "2i", 0.0271, 0.8274, 0.0099], ["F", "2i", 0.0714, 0.967, 0.9034], ["F", "2i", 0.2945, 0.0903, 0.0451]], "relaxed_in": "r²SCAN+rVV10", "starting_structure": "a measured one from the Crystallography Open Database"}, "ground_state": {"method": "r²SCAN+rVV10", "program": "dft", "energy_above_hull_meV_per_atom": 219, "magnetic_order": "none"}, "notes_on_the_results": {"notes": ["Its energy isn't settled. Of the 82 atoms over 5.0 Å away, it moves 2 by more than the 0.5 Å that is allowed. The largest such move is H's 0.54 Å, so the supercell may be too small for it, or the crystal unstable. In a supercell of 126 atoms that repeats every 9.0 Å, the calculation gave −0.16 eV for the vacancy on C2, against graphite (space group P6_3/mmc). A lone vacancy's energy in this crystal may be very different, so nothing here counts as a value. A learned potential (PET-OMat) gave DFT its first guess.", "The remaining notes are on the crystal's structure and ground state.", "Its volume ends 5% smaller than in the measured structure from which it began. The calculation leaves out thermal and zero-point expansion.", "The ground state's Fermi level lies about 0.6 eV above a gap of about 0.7 eV, with 3 electrons between them for every 63 atoms, and about 0.2 eV below a gap of about 1.8 eV, with 1 hole between them for every 63 atoms. A functional without exact exchange, or a high symmetry, can spread out a carrier that the real crystal traps."]}, "run_times": {"this_property": ["Choice of a supercell: 1 s on 16 vCPUs (Intel Xeon).", "The learned potential PET-OMat, relaxations of a supercell with a vacancy (125 atoms, 10 defect positions): 11 min on 16 vCPUs (AMD EPYC).", "r²SCAN+rVV10 relaxation in a fixed cell, 9 runs (12 k-points): from 75 s (125 atoms, 12 steps) to 4.6 min (125 atoms, 24 steps) on 16 vCPUs, summing to 24 min.", "r²SCAN+rVV10 single point, 8 runs: from 18 s (63 atoms, 24 k-points) to 8.9 min (125 atoms, 120 k-points) on 16 vCPUs, summing to 22 min.", "Together these used 15 vCPU-hours.", "Its runs, timed or not, include those on the perfect crystal, but not any shared ones behind its element's energy."]}}